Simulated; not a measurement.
{"formula": "Ti4NiIr3", "space_group": "I4/mmm", "property": "electric field gradients and quadrupole couplings", "method": {"name": "r²SCAN", "program": "our DFT code", "known_error": "These runs use our DFT code's usual PAW data, as the ground state did."}, "notes": ["The gradients are for atoms at rest. Vzz is the tensor's principal value of largest size. A coupling is the size of eQVzz/h, for the isotope's tabulated quadrupole moment Q (Stone, IAEA, INDC(NDS)-0833, 2021). A site's number counts its element's sites in the structure's order.", "Spin–orbit coupling is left out, which can move the gradients at and beside Ir. In our tests it moved some heavy elements' by next to nothing, and Bi's in Bi₂Se₃ by over half.", "The gradients are those of the magnetic state, whose order, uneven filling of the orbitals or slight distortion can give a site a gradient or an asymmetry that the structure's symmetry forbids. Where it makes a site's atoms differ, the largest is given. An NQR line leaves out the hyperfine field of that order, which would split it."], "caution": "Some of these results are doubtful; see the notes after them.", "values": {"sites": {"Ti": {"Vzz_1e21_V_per_m2": -0.72, "asymmetry": 0.5, "isotope": "49Ti", "quadrupole_coupling_size_MHz": 4.28, "highest_NQR_line_MHz": 0.893}, "Ni": {"Vzz_1e21_V_per_m2": -1.65, "asymmetry": 0.0, "isotope": "61Ni", "quadrupole_coupling_size_MHz": 6.45, "highest_NQR_line_MHz": 3.22}, "Ir1": {"Vzz_1e21_V_per_m2": 11.8, "asymmetry": 0.0, "Vzz_axis": "along c", "isotope": "191Ir", "quadrupole_coupling_size_MHz": 233, "highest_NQR_line_MHz": 116}, "Ir2": {"Vzz_1e21_V_per_m2": 5.85, "asymmetry": 0.0, "Vzz_axis": "along c", "isotope": "191Ir", "quadrupole_coupling_size_MHz": 116, "highest_NQR_line_MHz": 57.8}}}, "structure": {"cell": {"a": 4.144, "c": 13.539}, "sites": [["Ti", "8g", 0, 0.5, 0.123], ["Ni", "2a", 0, 0, 0], ["Ir", "2b", 0, 0, 0.5], ["Ir", "4e", 0, 0, 0.2477]], "relaxed_in": "r²SCAN", "starting_structure": "a calculated one from the Alexandria database"}, "ground_state": {"method": "r²SCAN", "program": "our DFT code", "energy_above_hull_meV_per_atom": 47, "magnetic_order": "antiferromagnetic", "kind_of_order_is_decided_in_this_method": false}, "notes_on_the_results": {"notes": ["By Löwdin's projections in our DFT code, Ir1's d orbitals hold 8.01 electrons, and dxy + dx²−y² − (dxz + dyz)/2 − dz² is −0.07, with z along the axis of Vzz; Ir2's d orbitals hold 7.99 electrons, and dxy + dx²−y² − (dxz + dyz)/2 − dz² is −0.06, with z along the axis of Vzz. These counts move charge from anions to cations, so they compare only between sites with like neighbours, and to about 0.03 electron. A positive imbalance makes Vzz more positive, but uneven p orbitals, which aren't counted, often outweigh it.", "The gradient at Ir1 and Ir2 is less sure than the known error says.", "The gradient at Ni is less sure than the known error says. In our repeats of gradients over 0.3 × 10²¹ V/m² that passed our other checks, our DFT code's and VASP's sizes differed by over a quarter at 17 of 48 sites of Ni, against 4% of the sites of most other elements.", "At Ti and Ni, a coarser mesh of k-points may change the gradient by up to a quarter, or by 0.04 × 10²¹ V/m² where it is small.", "The remaining notes are on the crystal's structure and ground state.", "The magnetic order is undecided, since the lowest states are too close to rank with confidence. DFT often gives a metal weak moments that the real one lacks, so this one's may not be real."]}, "run_times": {"this_property": ["Our DFT code, r²SCAN single point with electric field gradients (16 atoms, 768 k-points, spin-polarised): 1.9 min on 16 vCPUs (Intel Xeon).", "Our DFT code, r²SCAN single point with electric field gradients on a coarser k-mesh as a check (16 atoms, 392 k-points, spin-polarised): 2.2 min on 4 vCPUs (Intel Xeon).", "Our DFT code, r²SCAN single point (16 atoms, 392 k-points, spin-polarised): 33 s on 16 vCPUs (AMD EPYC).", "Together these used 49 vCPU-minutes."]}}